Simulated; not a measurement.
{"formula": "NbVPt2", "space_group": "P4/mmm", "property": "vacancy", "of": {"defect": "V vacancy", "charge": 0}, "method": {"name": "r²SCAN supercell, relaxed in a fixed cell", "program": "dft", "known_error": "In 25 pure metals the vacancy's energy was 0.3 eV from the measured one on average and up to 1.1 eV off; no alloy or metallic compound was checked, and of magnetic compounds only two oxides, whose O vacancies were 0.3 and 0.9 eV too high."}, "notes": ["The values leave out spin–orbit coupling."], "structure": {"cell": {"a": 3.872, "c": 4.029}, "sites": [["Nb", "1a", 0, 0, 0], ["V", "1c", 0.5, 0.5, 0], ["Pt", "2e", 0, 0.5, 0.5]], "relaxed_in": "r²SCAN", "starting_structure": "a calculated one from the Alexandria database"}, "values": {"formation_energy_with_its_atom_put_in_its_element_eV": null, "element_as": null, "change_of_net_moment_muB": null}, "ground_state": {"method": "r²SCAN", "program": "dft", "energy_above_hull_meV_per_atom": 42, "magnetic_order": "none"}, "notes_on_the_results": {"notes": ["Its energy isn't settled. It changes the moments of atoms over 5.5 Å away by up to 1.1 μB, so either its own holes or electrons have settled far from it, or the whole supercell has turned magnetic. In a supercell of 48 atoms that repeats every 9.5 Å, the calculation gave 1.80 eV for the vacancy, against bcc V (space group Im-3m). The cell's net moment changed by 3.95 μB. A lone vacancy's energy in this crystal may be very different, so nothing here counts as a value. A learned potential (PET-OMat) gave DFT its first guess."]}, "run_times": {"this_property": ["The learned potential PET-OMat, relaxations of a supercell with a vacancy (47 atoms, 1 defect position): 24 s on 16 vCPUs (AMD EPYC).", "r²SCAN relaxation in a fixed cell, 3 runs (3×3×3 k-mesh): from 30 s (47 atoms, 4 steps) to 1.9 min (47 atoms, spin-polarised, 5 steps) on 16 vCPUs, summing to 3.0 min.", "r²SCAN single point, 4 runs (47 atoms, spin-polarised): from 55 s (3×3×3 k-mesh) to 5.7 min (216 k-points) on 16 vCPUs, summing to 11 min.", "r²SCAN single point, 2 runs (4 atoms): 7 s (324 k-points) and 36 s (2,592 k-points) on 4 vCPUs (Intel Xeon).", "Together these used 3.8 vCPU-hours.", "Its runs, timed or not, include those on the perfect crystal, but not any shared ones behind its element's energy."]}}